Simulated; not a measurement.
{"formula": "MgZr2Au6", "space_group": "C2/m", "property": "optical response and colour of a metal", "method": {"name": "r²SCAN", "program": "dft", "known_error": "In our tests on 21 metals, its reflectance near 633 nm missed the measured one by 4 percentage points in the median, but by 19 to 28 in copper, TiN and AuAl₂, and in an earlier test by 38 in VN."}, "notes": ["The spectrum is that of independent particles, without local fields or spin–orbit coupling. The free electrons' damping isn't calculated, but taken as 0.1 eV. The transitions between bands are smeared by 0.1 eV, and their lifetimes, which would smooth peaks and dips, are left out.", "A reflectance is a flat surface's at normal incidence, and the colour is that of its mirror reflection in daylight. They and ε are means over polarisations. The film is free-standing and has that mean ε, and the sunlight is AM1.5G. The sphere is far smaller than the wavelength, and a value for a range is a mean over photon energy.", "r²SCAN puts the filled d bands of Au too high, so any transitions from them begin too low, in a true metal by some tenths of an eV.", "The lowest plasmon is taken as the first energy at which ε₁ rises through zero with an ε₂ under 2, or under 5 if that zero is sharp. The strongest peak of energy loss can lie far higher. Over 8 eV ε₁ often grazes zero, so the plasmon can be many eV wide, and another zero could have counted. Its energy hasn't been tested against measurement."], "values": {"unscreened_plasma_energy_of_free_electrons_eV": 3.69, "least_unscreened_plasma_energy_over_polarisations_eV": 3.33, "polarisation_of_plasmon_and_onset": "in the direction in which the crystal conducts best", "lowest_plasmon_eV": 11.7, "interband_onset_eV": null, "reflectance_percent": {"450 nm": 49, "550 nm": 51, "633 nm": 49, "650 nm": 49}, "permittivity_at_633_nm": {"ε1": 7.0, "ε2": 19}, "interband_ε2": {"0.5 eV": 42, "0.75 eV": 33, "1 eV": 25, "1.25 eV": 22, "1.5 eV": 20, "2 eV": 19, "3 eV": 14, "5 eV": 11}, "colour_CIELAB": {"L*": 76, "a*": -2, "b*": 2, "C*": 3}, "sunlight_absorbed_by_an_opaque_piece_percent": 47, "daylight_through_a_10_nm_film_percent": 22, "width_of_hyperbolic_range_eV": 0.0, "absorption_of_a_small_sphere_in_water_um2_per_um3": {"400 to 700 nm": 14, "700 to 1350 nm": 6.0}, "mean_interband_ε2_from_800_to_2500_nm": 27}, "structure": {"cell": {"a": 4.99, "b": 15.333, "c": 5.003, "beta": 119.56}, "sites": [["Mg", "2a", 0, 0, 0], ["Zr", "4h", 0, 0.1624, 0.5], ["Au", "4i", 0.331, 0, 0.6717], ["Au", "8j", 0.1672, 0.3334, 0.8318]], "relaxed_in": "r²SCAN", "starting_structure": "a calculated one from the Alexandria database"}, "ground_state": {"method": "r²SCAN", "program": "dft", "energy_above_hull_meV_per_atom": 35, "magnetic_order": "none"}, "notes_on_the_results": {"notes": ["The free electrons' plasma energy is 3.69 eV (4.3 at 8° from a, 3.4 nearly perpendicular to the ab plane and 3.3 along b). The plasmon is given for light polarised in the direction in which the crystal conducts best. That polarisation's ε₁ first rises through zero at 1.12 eV, but with an ε₂ of 22 that is too damped to count as a plasmon. The lowest zero that is sharp, or has little loss, is the plasmon at 11.70 eV.", "Up to 8 eV, the mean ε₂ of the transitions between bands has a local peak of 12 at 5.2 eV. For light polarised in the direction in which the crystal conducts best, the ε₂ of the transitions between bands is already over 1 at 0.3 eV, the lowest energy that is looked at, so no onset is given. A clear window, in which it stays under 1 just above the plasmon, is looked for only where the plasmon lies under 5 eV.", "At 633 nm, depending on the polarisation, the reflectance runs from 48 to 50%, a contrast of 2 points.", "The absorption of a small sphere of it in water has no strong, clear peak between 0.5 and 5 eV, but rises to 40 μm² per μm³ by 5 eV. The sphere's plasmon needs ε₁ near −3.5 and a small ε₂.", "From 3.24 eV to 4.21 eV, ε₁ is negative for one polarisation and positive for another, and that is the widest of several such stretches. But to count as hyperbolic it has to be larger in size than ε₂ in both, and no such range is 0.05 eV wide. Within that stretch it comes nearest at 3.88 eV, where ε is −1.2 + 11i along b and 1.9 + 10i nearly perpendicular to the bc plane."]}, "run_times": {"this_property": ["r²SCAN single point with independent-particle optics (9 atoms, 375 k-points, 135 bands, k·p interpolation between the k-points): 3.0 min on 4 vCPUs (AMD EPYC)."]}}